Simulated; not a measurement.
{"material": "amorphous SiO₂/largely crystalline HfO₂ with an oxide layer of 50% Nb and 50% Sn", "family": "dipole layers between amorphous silica and largely crystalline hafnia", "design": {"dopant": "Sn", "codopant": "Nb", "share": 50}, "added_cations_1e14_per_cm2": {"Nb": 3.63, "Sn": 3.63}, "method": "Learned potentials made this structure. NEP89 quenched the two films, and PET-MAD relaxed them, and then, with every mass set to 25 u, melted the middle of the stack at 5000 K, held it at 3200 K for 4.5 ps, cooled it to 1400 K in 9 ps and then to 100 K, and relaxed it. r²SCAN at 500 eV (PAW, Γ point, dipole correction) then relaxed it for up to 12 steps, towards 0.12 eV/Å. Atoms tagged 0 stayed where the potentials put them, and those tagged 2 moved as one body. The undoped stacks' and crystalline oxides' values were calculated beforehand in the DFT code, with the same PAW files. A threshold shift is the vacuum step of a blank, which is the same stack with a layer of HfO₂, less this stack's.", "check_against_measurements": "This method missed its check: for six elements, differences between mean shifts were 0.32 V off, where 0.25 was allowed and predicting no change gives 0.44. That supports a large change's direction, and not its size. The other quantities are unchecked. No measured shift was compared for Nb. No measured shift was compared for Sn.", "limits": "There is no silicon channel, gate metal or fixed charge, and the layer was put at the interface by hand. The potentials have no explicit long-range electrostatics. PET-MAD's energies favour large dipoles more than r²SCAN's do, so it probably exaggerates differences between layers. The slab's free faces can set its gap. The melt's height is fixed by an assumed volume for each oxide, which the added thickness mostly repeats.", "note": "This is one small glass. Its step scatters from glass to glass by 0.6 to 1.2 V, depending on the layer, so only the mean of many is a prediction. A state's shares are as the DFT code divides it among the atoms, and another division would give other shares.", "zero_of_the_shifts": "The blank only adds HfO₂ to HfO₂, which should shift nothing, yet its vacuum step lies 0.26 ± 0.05 V from that of the stack with no layer, for an unknown cause. So the zero of these shifts is unsure by about that much, and those from the blank were mostly more negative than the measured ones. This layer's mean shift is negative from the blank and positive from the stack with no layer, so the calculation doesn't show which way it moves a threshold.", "threshold_shift_of_all_cells_V": {"mean": -0.095, "standard_error": 0.073, "cells": 119, "mean_from_the_stack_with_no_layer": 0.182}, "r2SCAN": {"vacuum_step_hafnia_less_silica_eV": -1.335, "slab_gap_eV": 2.535, "highest_filled_state_shares": {"O": 0.96, "Si": 0.01, "Hf": 0.0, "Sn": 0.02, "Nb": 0.01}, "lowest_empty_state_shares": {"O": 0.37, "Si": 0.02, "Hf": 0.02, "Sn": 0.08, "Nb": 0.5}, "threshold_shift_V": -0.083, "largest_force_left_eV_per_angstrom": 0.094, "dopants": {"Nb": {"effective_coordination_number": 4.61, "oxygen_bond_angstrom": 1.902, "share_of_its_oxygens_on_Si": 0.67, "share_of_its_oxygens_on_Hf": 0.28}, "Sn": {"effective_coordination_number": 4.93, "oxygen_bond_angstrom": 2.025, "share_of_its_oxygens_on_Si": 0.53, "share_of_its_oxygens_on_Hf": 0.41}}, "Si_O_Si_bridges": 38, "oxygens_on_one_Si": 21, "O_O_bonds": 0}, "structure_from_the_learned_potentials": {"cell_angstrom": [10.5, 10.5, 30.0], "elements": "O O O O O O Si O O O O O Si Si O O Si O O Si O O Si Si O O O Si O Si Si O O O O O Si O O O Si O O Si Si Si O Si Si Si Si Si O O Si Si O O O O O Si O O Si O O O O O O O Hf O Hf Hf O Hf Hf Hf O Hf O O O O O O O Hf Hf O Hf Hf O O O O Hf O O O Hf O O O O Hf O O O O O Hf O O O Hf Hf Hf O Hf O O O Hf Hf O O O O O O O O O O Hf Hf O O O Hf O O O O O O O O O Sn O O Nb O O O Sn O O Sn O O Nb Nb Nb O Sn", "tags": "11011101000011110100001111110101011001101010001011111001111110011000000121112121222212212121211121221121211211122111211112222122112212222121112211111111111111111111111111", "positions_angstrom": [[7.914, 1.479, 11.987], [3.184, 0.83, 14.872], [5.738, 10.232, 6.486], [5.397, 5.609, 14.413], [4.398, 2.531, 10.151], [4.201, 0.019, 10.946], [6.43, 6.566, 7.714], [1.165, 4.01, 13.189], [1.25, 0.537, 7.599], [0.655, 1.933, 5.479], [3.642, 8.702, 6.924], [6.142, 5.999, 9.236], [4.669, 3.701, 11.246], [4.945, 6.511, 10.148], [10.044, 1.365, 9.279], [4.478, 8.356, 13.442], [0.728, 7.141, 8.115], [2.148, 1.583, 9.753], [9.621, 7.134, 5.569], [8.644, 1.46, 8.454], [10.139, 5.967, 7.873], [3.02, 0.403, 5.806], [1.862, 7.389, 14.429], [8.895, 0.203, 15.938], [7.206, 8.971, 12.353], [8.485, 7.282, 10.712], [10.405, 6.051, 11.956], [2.668, 4.545, 13.497], [0.461, 9.756, 5.374], [7.261, 7.423, 11.8], [0.999, 1.764, 8.636], [4.261, 5.185, 10.71], [2.16, 6.698, 7.463], [0.698, 7.188, 9.719], [6.264, 3.518, 11.507], [4.944, 6.432, 7.0], [1.363, 0.512, 5.983], [7.71, 2.384, 9.47], [3.025, 7.672, 15.554], [7.773, 0.113, 8.228], [3.725, 1.086, 9.809], [8.379, 9.39, 6.057], [8.947, 5.456, 14.333], [7.14, 9.61, 7.114], [4.124, 10.233, 6.864], [3.674, 7.267, 7.635], [3.708, 3.703, 12.566], [10.28, 2.947, 6.464], [10.123, 7.274, 10.933], [7.077, 5.516, 14.384], [10.47, 9.192, 13.035], [7.668, 2.81, 11.046], [8.134, 0.604, 14.569], [0.056, 8.493, 7.52], [9.87, 8.713, 6.067], [4.834, 0.552, 15.182], [9.375, 8.376, 13.867], [0.014, 8.724, 11.505], [7.141, 4.547, 18.5], [7.253, 6.108, 12.753], [3.8, 9.704, 18.896], [9.252, 5.818, 6.516], [8.962, 2.128, 7.002], [5.705, 7.514, 11.158], [8.902, 1.257, 13.271], [9.746, 4.379, 5.873], [3.961, 7.389, 9.23], [6.796, 8.162, 7.778], [7.65, 5.815, 6.922], [4.055, 0.388, 8.357], [0.745, 3.134, 7.779], [1.448, 8.791, 13.691], [5.222, 6.721, 23.096], [6.954, 9.961, 19.02], [5.275, 0.541, 19.433], [8.816, 5.866, 19.124], [5.221, 2.837, 24.57], [6.996, 8.44, 20.503], [3.471, 4.133, 24.2], [1.696, 0.544, 19.343], [1.722, 2.838, 24.572], [6.973, 9.384, 24.197], [10.472, 0.355, 22.811], [6.972, 2.884, 22.615], [5.249, 9.574, 20.891], [5.224, 8.09, 24.567], [5.221, 0.03, 24.622], [0.062, 1.798, 19.043], [3.47, 2.883, 22.615], [1.605, 5.765, 19.299], [3.472, 9.384, 24.197], [8.76, 7.024, 20.93], [6.969, 4.134, 24.199], [10.438, 3.205, 20.478], [2.069, 10.129, 17.208], [10.463, 4.574, 18.946], [3.472, 0.356, 22.808], [8.611, 1.766, 20.799], [8.72, 6.72, 23.097], [10.475, 8.134, 22.611], [4.871, 9.584, 15.974], [0.031, 7.111, 19.052], [10.472, 9.381, 24.198], [1.735, 1.764, 20.983], [3.473, 5.606, 22.81], [1.92, 5.482, 17.129], [5.28, 1.817, 20.999], [1.721, 6.72, 23.095], [8.73, 9.537, 20.718], [3.49, 1.73, 19.094], [8.651, 4.334, 20.636], [8.722, 8.089, 24.568], [8.721, 0.03, 24.626], [6.972, 3.242, 20.447], [1.692, 4.279, 20.78], [8.919, 9.128, 16.361], [10.473, 2.881, 22.617], [8.805, 0.489, 19.172], [10.473, 8.444, 20.514], [3.468, 3.2, 20.512], [10.473, 9.86, 18.968], [5.223, 1.47, 23.097], [3.473, 8.133, 22.613], [1.721, 5.279, 24.622], [5.221, 5.28, 24.624], [5.397, 5.787, 18.827], [1.722, 1.47, 23.099], [8.723, 2.839, 24.572], [2.509, 6.184, 13.517], [5.287, 4.341, 20.417], [8.718, 5.28, 24.626], [6.97, 5.606, 22.81], [1.777, 7.001, 20.992], [6.975, 8.134, 22.612], [1.721, 8.088, 24.566], [6.974, 0.358, 22.809], [1.723, 0.029, 24.625], [3.532, 8.347, 20.563], [10.471, 4.134, 24.201], [1.806, 9.552, 20.674], [5.11, 6.983, 20.759], [7.015, 7.015, 19.058], [8.724, 1.471, 23.1], [10.469, 5.606, 22.812], [3.048, 4.075, 15.016], [5.486, 0.585, 13.726], [6.587, 2.095, 18.754], [4.954, 4.39, 17.176], [9.434, 2.73, 13.672], [10.476, 0.627, 15.59], [3.314, 4.57, 18.947], [5.327, 1.679, 16.235], [5.349, 9.683, 12.329], [10.176, 0.287, 12.957], [8.853, 3.882, 11.4], [1.734, 0.961, 15.999], [8.404, 1.106, 17.175], [7.214, 4.068, 15.288], [0.561, 6.94, 15.289], [5.163, 7.462, 15.053], [8.997, 6.35, 17.109], [3.095, 7.266, 18.827], [6.575, 3.14, 16.914], [7.238, 7.038, 15.179], [1.927, 2.51, 16.986], [3.045, 4.136, 16.885], [9.199, 7.35, 15.594], [9.829, 4.487, 12.939], [5.056, 7.158, 17.114], [3.561, 8.531, 17.292]]}, "structure_after_r2SCAN": {"cell_angstrom": [10.5, 10.5, 30.0], "elements": "O O O O O O Si O O O O O Si Si O O Si O O Si O O Si Si O O O Si O Si Si O O O O O Si O O O Si O O Si Si Si O Si Si Si Si Si O O Si Si O O O O O Si O O Si O O O O O O O Hf O Hf Hf O Hf Hf Hf O Hf O O O O O O O Hf Hf O Hf Hf O O O O Hf O O O Hf O O O O Hf O O O O O Hf O O O Hf Hf Hf O Hf O O O Hf Hf O O O O O O O O O O Hf Hf O O O Hf O O O O O O O O O Sn O O Nb O O O Sn O O Sn O O Nb Nb Nb O Sn", "tags": "11011101000011110100001111110101011001101010001011111001111110011000000121112121222212212121211121221121211211122111211112222122112212222121112211111111111111111111111111", "positions_angstrom": [[7.986, 1.61, 11.965], [3.33, 1.175, 14.827], [5.738, 10.232, 6.486], [5.46, 5.879, 14.432], [4.389, 2.597, 10.182], [4.248, 0.105, 10.943], [6.43, 6.566, 7.714], [1.25, 4.215, 13.237], [1.25, 0.537, 7.599], [0.655, 1.933, 5.479], [3.642, 8.702, 6.924], [6.142, 5.999, 9.236], [4.704, 3.768, 11.271], [4.966, 6.552, 10.154], [10.048, 1.348, 9.272], [4.616, 8.611, 13.442], [0.728, 7.141, 8.115], [2.162, 1.612, 9.737], [9.621, 7.134, 5.569], [8.644, 1.46, 8.454], [10.139, 5.967, 7.873], [3.02, 0.403, 5.806], [1.982, 7.617, 14.356], [9.059, 0.409, 15.888], [7.269, 9.124, 12.221], [8.519, 7.376, 10.65], [10.447, 6.222, 11.971], [2.766, 4.741, 13.529], [0.461, 9.756, 5.374], [7.287, 7.554, 11.724], [0.999, 1.764, 8.636], [4.271, 5.242, 10.734], [2.16, 6.698, 7.463], [0.729, 7.215, 9.708], [6.309, 3.604, 11.476], [4.944, 6.432, 7.0], [1.363, 0.512, 5.983], [7.754, 2.444, 9.46], [3.11, 7.994, 15.498], [7.773, 0.113, 8.228], [3.743, 1.143, 9.795], [8.379, 9.39, 6.057], [9.042, 5.679, 14.301], [7.14, 9.61, 7.114], [4.124, 10.233, 6.864], [3.674, 7.267, 7.635], [3.797, 3.826, 12.642], [10.28, 2.947, 6.464], [10.148, 7.396, 10.9], [7.142, 5.78, 14.354], [10.563, 9.373, 12.92], [7.738, 2.935, 11.023], [8.257, 0.737, 14.519], [0.056, 8.493, 7.52], [9.87, 8.713, 6.067], [4.966, 0.886, 15.137], [9.468, 8.587, 13.783], [0.033, 8.874, 11.398], [7.227, 4.994, 18.467], [7.314, 6.274, 12.726], [3.941, 10.214, 18.785], [9.252, 5.818, 6.516], [8.962, 2.128, 7.002], [5.737, 7.575, 11.123], [9.002, 1.412, 13.226], [9.746, 4.379, 5.873], [3.961, 7.389, 9.23], [6.796, 8.162, 7.778], [7.65, 5.815, 6.922], [4.055, 0.388, 8.357], [0.745, 3.134, 7.779], [1.552, 8.961, 13.532], [5.312, 7.272, 23.039], [7.036, 10.431, 18.982], [5.375, 1.023, 19.376], [8.9, 6.353, 19.089], [5.311, 3.388, 24.512], [7.085, 8.936, 20.435], [3.561, 4.684, 24.142], [1.77, 1.106, 19.257], [1.812, 3.388, 24.515], [7.063, 9.935, 24.14], [10.562, 0.905, 22.754], [7.061, 3.434, 22.558], [5.32, 10.097, 20.846], [5.314, 8.64, 24.51], [5.311, 0.58, 24.564], [0.115, 2.32, 19.021], [3.56, 3.433, 22.557], [1.677, 6.292, 19.241], [3.562, 9.934, 24.14], [8.841, 7.561, 20.891], [7.059, 4.684, 24.142], [10.535, 3.731, 20.444], [2.163, 10.55, 17.11], [10.556, 5.077, 18.927], [3.562, 0.906, 22.75], [8.693, 2.282, 20.776], [8.81, 7.27, 23.04], [10.565, 8.684, 22.554], [4.984, 9.92, 15.924], [0.078, 7.616, 19.004], [10.562, 9.932, 24.141], [1.842, 2.303, 20.908], [3.563, 6.157, 22.753], [1.978, 5.792, 17.105], [5.376, 2.329, 20.93], [1.811, 7.27, 23.038], [8.827, 10.052, 20.649], [3.602, 2.321, 18.999], [8.74, 4.86, 20.616], [8.812, 8.639, 24.511], [8.811, 0.581, 24.569], [7.097, 3.727, 20.406], [1.802, 4.808, 20.72], [9.104, 9.34, 16.304], [10.562, 3.432, 22.56], [8.896, 0.983, 19.128], [10.579, 8.971, 20.446], [3.586, 3.749, 20.471], [10.584, 10.38, 18.901], [5.313, 2.021, 23.04], [3.563, 8.683, 22.555], [1.811, 5.83, 24.565], [5.311, 5.83, 24.567], [5.519, 6.217, 18.794], [1.811, 2.02, 23.042], [8.813, 3.389, 24.515], [2.651, 6.384, 13.494], [5.42, 4.839, 20.42], [8.808, 5.83, 24.568], [7.06, 6.156, 22.752], [1.855, 7.546, 20.939], [7.065, 8.685, 22.554], [1.811, 8.638, 24.509], [7.064, 0.908, 22.752], [1.812, 0.579, 24.568], [3.596, 8.889, 20.479], [10.56, 4.684, 24.144], [1.913, 10.124, 20.595], [5.157, 7.504, 20.625], [7.122, 7.497, 19.005], [8.814, 2.021, 23.043], [10.559, 6.156, 22.754], [3.126, 4.334, 15.079], [5.621, 0.871, 13.677], [6.784, 2.527, 18.688], [5.034, 4.708, 17.182], [9.507, 2.89, 13.659], [10.615, 0.853, 15.469], [3.478, 5.202, 18.949], [5.478, 1.994, 16.205], [5.47, 9.93, 12.328], [10.282, 0.473, 12.848], [8.905, 4.025, 11.388], [1.828, 1.361, 15.886], [8.596, 1.346, 17.103], [7.297, 4.336, 15.235], [0.68, 7.162, 15.208], [5.248, 7.728, 15.069], [9.115, 6.636, 17.062], [2.958, 7.907, 18.727], [6.637, 3.523, 16.875], [7.326, 7.294, 15.141], [1.932, 2.835, 17.001], [3.108, 4.445, 16.95], [9.326, 7.576, 15.509], [9.897, 4.652, 12.942], [5.074, 7.53, 17.132], [3.622, 8.994, 17.199]]}, "run_times": ["melt and quench of 2 cells with the learned potential PET-MAD, 64 runs (170 atoms): 2,131 to 8,545 s each on 4 vCPUs (AMD EPYC, Intel Xeon).", "r²SCAN relaxation, 128 runs (170 atoms): 104 to 881 s each on 16 vCPUs (AMD EPYC, Intel Xeon).", "HSE06 single point, 3 runs (170 atoms): 659 to 1,040 s each on 16 vCPUs (AMD EPYC, Intel Xeon)."]}